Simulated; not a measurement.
{"formula": "Sc3NiSi3", "space_group": "C2/m", "property": "electric field gradients and quadrupole couplings", "method": {"name": "r²SCAN", "program": "our DFT code", "known_error": "In our tests on 74 crystals, 83 quadrupole couplings of various elements lay typically 10% from the measured ones, and within 25% four times in five, though small ones can be far off."}, "notes": ["The gradients are for atoms at rest. Vzz is the tensor's principal value of largest size. A coupling is the size of eQVzz/h, for the isotope's tabulated quadrupole moment Q (Stone, IAEA, INDC(NDS)-0833, 2021). A site's number counts its element's sites in the structure's order.", "The gradient at Ni is less sure than the known error says. In our repeats of gradients over 0.3 × 10²¹ V/m² that passed our other checks, our DFT code's and VASP's sizes differed by over a quarter at 17 of 48 sites of Ni and 12 of 44 of Ir, against 4% of all others."], "caution": "Some of these results are doubtful; see the notes after them.", "values": {"sites": {"Sc1": {"Vzz_1e21_V_per_m2": 0.75, "asymmetry": 0.73, "Vzz_axis": "towards a neighbouring Ni", "isotope": "45Sc", "quadrupole_coupling_size_MHz": 3.97, "highest_NQR_line_MHz": 0.804}, "Sc2": {"Vzz_1e21_V_per_m2": 1.18, "asymmetry": 0.03, "Vzz_axis": "along b", "isotope": "45Sc", "quadrupole_coupling_size_MHz": 6.28, "highest_NQR_line_MHz": 1.35}, "Sc3": {"Vzz_1e21_V_per_m2": -1.25, "asymmetry": 0.71, "Vzz_axis": "at 17° to its shortest bond (to Si)", "isotope": "45Sc", "quadrupole_coupling_size_MHz": 6.63, "highest_NQR_line_MHz": 1.34}, "Ni": {"Vzz_1e21_V_per_m2": 2.39, "asymmetry": 0.68, "isotope": "61Ni", "quadrupole_coupling_size_MHz": 9.37, "highest_NQR_line_MHz": 5.03}, "Si1": {"Vzz_1e21_V_per_m2": 2.66, "asymmetry": 0.71}, "Si2": {"Vzz_1e21_V_per_m2": -2.09, "asymmetry": 0.46}, "Si3": {"Vzz_1e21_V_per_m2": 2.57, "asymmetry": 0.29}}}, "structure": {"cell": {"a": 9.789, "b": 3.975, "c": 12.786, "beta": 110.3}, "sites": [["Sc", "4i", 0.0262, 0, 0.3794], ["Sc", "4i", 0.1002, 0, 0.9209], ["Sc", "4i", 0.2431, 0, 0.2267], ["Ni", "4i", 0.2556, 0, 0.5954], ["Si", "4i", 0.3664, 0, 0.4546], ["Si", "4i", 0.382, 0, 0.924], ["Si", "4i", 0.4596, 0, 0.7627]], "relaxed_in": "r²SCAN", "starting_structure": "a calculated one from the Materials Project"}, "ground_state": {"method": "r²SCAN", "program": "our DFT code", "energy_above_hull_meV_per_atom": 0, "magnetic_order": "none"}, "notes_on_the_results": {"notes": ["At Ni, Si1, Si2 and Si3, a coarser mesh of k-points may change the gradient by up to a quarter, or by 0.04 × 10²¹ V/m² where it is small.", "The remaining notes are on the crystal's structure and ground state.", "Learned potentials relaxed some other structures of this formula and put them higher, and DFT didn't calculate them, so one may still be lower."]}, "run_times": {"this_property": ["Our DFT code, r²SCAN single point with electric field gradients, 2 runs (14 atoms): 8 s (441 k-points) and 31 s (864 k-points) on 16 vCPUs (AMD EPYC)."]}}